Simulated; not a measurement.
{"material": "A free film of hexagonal (P-3m1) La2O3 with (11-20) faces, 8 layers of cations thick, at its crystal's own lattice, with 4 × (H2O taken up) on each face of the cell", "series": ["A free film of hexagonal (P-3m1) La2O3 with (11-20) faces, 8 layers of cations thick, at its crystal's own lattice, with both faces ended alike. What changes is the ending.", "A free film of hexagonal (P-3m1) La2O3 with (11-20) faces, 8 layers of cations thick, at its crystal's own lattice, with n × (H2O taken up) on each face of the cell. What changes is the number n."], "method": "Plane-wave PAW DFT in VASP 6.6.1, with static nuclei and a 600 eV cutoff, on a neutral periodic film of La16O32H16 with 14 Å of vacuum and a dipole correction. It was cut from the crystal's r²SCAN+rVV10 structure (indexed on a cell of 3.927, 3.927 and 6.079 Å at 90.0°, 90.0° and 120.0°), with a face of 6.079 × 6.803 Å at 90.0°. Energies are on a 2×1 k-mesh that is shifted off Γ. Levels are on a 2×2 one with Γ, which can miss a band's edge, and so are HSE06's energies, as differences from r²SCAN+rVV10's. One-shot HSE06 is HSE06's energy and levels on r²SCAN+rVV10's orbitals, without self-consistency. There is no vibrational energy, substrate or electrode. The learned potential PET-MAD, with an electrostatic term of ours, relaxed 723 arrangements of a face on 1 cut of the crystal, with the inside held, and then 48 whole films. It also relaxed 1 start made from the forms that like films take at another thickness or strain, in a smaller cell or in a like compound. With steps from PET-MAD, r²SCAN+rVV10 relaxed 6 structures, and this is the lowest that keeps the phase. The others ended +0.00, +0.00, +0.15, +0.17 and +0.21 eV from it. No larger cell was searched, and no other phase unless this film or a like one fell into it. Every atom was free, with no symmetry. The other functionals' values are single points on that structure and on its crystal's. By our own marks, a film keeps its phase if at most a twentieth of its middle layers' bonds break, as few are new, and as vectors they lie within 0.35 Å of the crystal's on average. A bond that moves by over 1.2 Å counts as broken.", "known_errors": ["r²SCAN+rVV10's adsorption energies of water, with no vibrations, against 10 heats measured on oxides' powders: 39% off on average (our mark is 25%), and 10 are too large in size; the changes between them are 59% off (mark 50%), and 26 of 33 go the right way. This missed our marks.", "r²SCAN+rVV10's adsorption energies of water and ammonia, with no vibrations, against 6 from thermal desorption off single faces of TiO2 and MgO: 24% off on average (our mark is 25%), and 5 are too large in size; the changes between them are 40% off (mark 50%), and 6 of 6 go the right way. This met our marks.", "r²SCAN+rVV10's surface energies with water, against 7 measured on powders: 62% off on average (our mark is 25%), and 0 are too large in size; the changes between them are 92% off (mark 50%), and 13 of 17 go the right way. This missed our marks.", "The crystals' ionisation energies in HSE06, one-shot or self-consistent, against 9 from photoemission on oxides and GaN: 7% off on average (our mark is 10%), and 3 are too large in size; the changes between them are 71% off (mark 50%), and 24 of 27 go the right way. This missed our marks.", "A search with twice the effort, from another seed, found a lower form, by over 0.02 J/m², in 3 of 34 films with an ending or moved ions that keep their phase. The largest gain was 0.09 J/m², or 8% of their mean surface energy.", "The records give the forms so found, but a film with no such start may have missed as much.", "With hydrogen on the faces, the levels depend on which of several nearly tied arrangements is lowest. In 33 of our first 94 watered films with several forms, those within 0.1 eV of each other differed by over 0.5 eV in the vacuum's step, and by up to 1.9 eV, or 30% of an ionisation energy.", "In PBEsol, Quantum ESPRESSO's energies for each area differ from VASP's by 1.1% on average, in 82 of our bare films.", "On average over the 28 of our bare La2O3 films that had both, one-shot HSE06 differs from self-consistent HSE06 by 0.1% in the energy for each area, +0.13 eV (+2.4%) in the ionisation energy and +0.15 eV (+3.5%) in the gap."], "doubts": ["Some of these results are doubtful; see the notes after them."], "thickness_at_the_crystal's_density_nm": 1.57, "r²SCAN+rVV10_phase": "Of the 84 bonds that its middle has as cut, it has broken 0, and it has made 0 new. As vectors they lie 0.06 Å from the crystal's. The coordination there is 5.9. So it keeps its phase.", "energies": {"about": "The film's energy over that of its crystal and the gases, for the area of its two faces, so it's their mean. The cell takes up 8 H2O, as free molecules at 0 K.", "surface_energy_J_per_m2": {"r²SCAN+rVV10": -0.794, "r²SCAN": -0.807, "PBEsol": -0.833, "LDA": -1.182, "one-shot HSE06": -0.725}, "the_compound's_usual_phase": "hexagonal (P-3m1)", "the_film's_energy_over_that_phase's_crystal_and_the_gases_meV_per_cation": {"r²SCAN+rVV10": -256.2, "r²SCAN": -260.5, "PBEsol": -268.6, "LDA": -381.2, "one-shot HSE06": -234.0}, "coverage": "9.67 × (H2O taken up) per nm²", "energy_of_the_change_from_the_bare_film_eV": {"for": "each (H2O taken up)", "r²SCAN+rVV10": -1.361, "r²SCAN": -1.248, "PBEsol": -1.229, "LDA": -1.549, "one-shot HSE06": -1.14, "methods_agree_on_the_sign": "yes"}}, "r²SCAN+rVV10_stress": {"about": "The film's stress beyond its crystal's, as the mean of its two faces. It's positive where a face would shrink, and x is along the cell's first axis.", "surface_stress_N_per_m": {"xx": -1.01, "yy": 0.11, "xy": 0.08}}, "levels_eV": {"the_top's_vacuum_over_the_bottom's": {"r²SCAN+rVV10": 0.18, "r²SCAN": 0.18, "PBEsol": 0.17, "LDA": 0.17}, "about_the_edges": "Against the vacuum beside each face. The film's own edges are its last filled and first empty levels, wherever in the film they lie. The crystal's edges are those of the bulk, placed by the mean potential at the middle layers' cations, so they leave out surface states and confinement.", "the_film's_own_edges": {"r²SCAN+rVV10": {"top": {"ionisation_energy": 5.62, "electron_affinity": 1.36}, "bottom": {"ionisation_energy": 5.44, "electron_affinity": 1.18}, "gap": 4.26}, "one-shot HSE06": {"top": {"ionisation_energy": 6.33, "electron_affinity": 0.87}, "bottom": {"ionisation_energy": 6.15, "electron_affinity": 0.68}, "gap": 5.47}}, "the_crystal's_edges": {"r²SCAN+rVV10": {"top": {"ionisation_energy": 5.63, "electron_affinity": 1.42}, "bottom": {"ionisation_energy": 5.45, "electron_affinity": 1.23}, "gap": 4.22}, "one-shot HSE06": {"top": {"ionisation_energy": 6.34, "electron_affinity": 0.93}, "bottom": {"ionisation_energy": 6.16, "electron_affinity": 0.75}, "gap": 5.41}}, "change_in_the_crystal's_ionisation_energy_from_the_bare_film_as_the_faces'_mean": {"r²SCAN+rVV10": 1.16, "one-shot HSE06": 1.16, "methods_agree_on_the_sign": "yes"}}, "r²SCAN+rVV10_structure": {"about": "Coordinations are Hoppe's effective ones, with their weighted bond lengths. An anion's charge is Bader's, with its hydrogens'. A face's anions are those down to 1.2 Å under its outer layer of cations.", "space_group_within_0.05_A": "P1", "its_cut_leaves_two_like_faces": true, "the_crystal": {"coordination": 6.0, "bond_A": 2.45, "bader_charge_e": 2.08, "anions": ["2 O on 4 cations at 2.38 Å, -1.36 e", "1 O on 6 cations at 2.71 Å, -1.43 e"]}, "layers_of_cations_from_the_top": {"coordination": [6.0, 6.1, 5.8, 6.0, 6.0, 5.8, 6.1, 6.1], "bond_A": [2.448, 2.443, 2.446, 2.451, 2.452, 2.445, 2.439, 2.452], "bader_charge_e": [2.16, 2.1, 2.08, 2.08, 2.08, 2.08, 2.1, 2.16]}, "spacings_between_them_A": [2.028, 1.952, 1.976, 1.953, 1.978, 1.953, 2.038], "their_changes_from_the_crystal's_percent": [3.3, -0.6, 0.6, -0.5, 0.7, -0.6, 3.8], "each_face's_anions_and_any_foreign_ones_inside": {"top": ["1 O on 3 cations at 2.28 Å, -1.32 e", "1 OH on 1 cation at 2.43 Å, -0.73 e", "1 OH on 2 cations at 2.51 Å, -0.74 e", "1 OH on 3 cations at 2.52 Å, -0.74 e", "1 OH on 4 cations at 2.64 Å, -0.77 e", "1 OH2 on 0 cations, -0.03 e", "1 OH2 on 1 cation at 2.52 Å, -0.04 e"], "bottom": ["1 O on 3 cations at 2.28 Å, -1.32 e", "1 OH on 1 cation at 2.50 Å, -0.73 e", "1 OH on 2 cations at 2.52 Å, -0.74 e", "1 OH on 3 cations at 2.50 Å, -0.74 e", "1 OH on 4 cations at 2.63 Å, -0.78 e", "1 OH2 on 0 cations, -0.02 e", "1 OH2 on 1 cation at 2.54 Å, -0.04 e"]}, "cell_A": [[6.079, 0.0, 0.0], [0.0, 6.803, 0.0], [0.0, 0.0, 35.5]], "fractional_positions": {"H": "0.7470 0.7788 0.8030; 0.9059 0.8551 0.7713; 0.1671 0.5999 0.7699; 0.7129 0.5055 0.7645; 0.0944 0.1200 0.7579; 0.4666 0.4707 0.7516; 0.6978 0.7516 0.7264; 0.0723 0.4947 0.7139; 0.0658 0.0028 0.2957; 0.2986 0.8008 0.2857; 0.5008 0.9763 0.2557; 0.0771 0.5882 0.2457; 0.7441 0.0159 0.2424; 0.1783 0.0815 0.2415; 0.9212 0.3219 0.2354; 0.8273 0.2422 0.1970", "O": "0.8421 0.7328 0.7833; 0.6196 0.4071 0.7525; 0.2507 0.5870 0.7470; 0.0003 0.0263 0.7454; 0.6529 0.8224 0.7040; 0.3732 0.1507 0.6934; 0.9900 0.4871 0.6897; 0.9874 0.9960 0.6444; 0.3590 0.6758 0.6437; 0.6507 0.3400 0.6413; 0.0008 0.5067 0.5868; 0.3524 0.1651 0.5868; 0.6469 0.8353 0.5867; 0.3550 0.6665 0.5320; 0.6478 0.3331 0.5319; 0.0025 0.0005 0.5316; 0.9986 0.5001 0.4766; 0.6476 0.8353 0.4762; 0.3550 0.1690 0.4761; 0.3550 0.6640 0.4223; 0.0062 0.9947 0.4216; 0.6503 0.3353 0.4206; 0.3481 0.1663 0.3657; 0.6394 0.8293 0.3651; 0.0203 0.5065 0.3630; 0.9858 0.9934 0.3201; 0.6190 0.3718 0.3151; 0.3451 0.7002 0.3036; 0.2590 0.0611 0.2647; 0.9948 0.5014 0.2619; 0.6504 0.9136 0.2535; 0.8963 0.1996 0.2199", "La": "0.7422 0.1842 0.6998; 0.2388 0.8422 0.6990; 0.2545 0.3313 0.6425; 0.7536 0.6724 0.6419; 0.7570 0.1682 0.5873; 0.2466 0.8315 0.5872; 0.2463 0.3334 0.5316; 0.7561 0.6671 0.5315; 0.2450 0.8348 0.4769; 0.7553 0.1688 0.4762; 0.7530 0.6704 0.4209; 0.2434 0.3326 0.4208; 0.2445 0.8325 0.3678; 0.7414 0.1761 0.3639; 0.2494 0.3421 0.3099; 0.7509 0.6821 0.3070"}}, "notes_on_the_results": {"doubts": ["Some of its molecules are on no cation, and can turn at little cost, so its levels and the vacuum's step are those of just one of many nearly tied arrangements."]}, "run_times": ["a crystal's r²SCAN+rVV10 relaxation in VASP, with steps from PET-MAD (5 atoms): 461 s on 8 vCPUs (AMD EPYC).", "a search of the faces with the learned potential PET-MAD, 5 runs (40 to 64 atoms): 110 to 752 s each on 16 vCPUs (AMD EPYC, Intel Xeon).", "a film's r²SCAN+rVV10 relaxation in VASP, with steps from PET-MAD, 10 runs (40 to 64 atoms): 739 to 2,355 s each on 16 vCPUs (AMD EPYC, Intel Xeon).", "relaxations with the learned potential PET-MAD, 2 runs (64 atoms): 70 to 102 s each on 8 vCPUs (AMD EPYC).", "a film's single points in VASP, in r²SCAN+rVV10, r²SCAN, PBEsol and the LDA, with Bader's charges by critic2, 2 runs (40 to 64 atoms): 938 to 1,916 s each on 16 vCPUs (AMD EPYC, Intel Xeon).", "a film's one-shot HSE06 single point in VASP, after one in r²SCAN+rVV10, 2 runs (40 to 64 atoms): 1,036 to 1,865 s each on 16 vCPUs (AMD EPYC, Intel Xeon).", "a crystal's single points in VASP, in r²SCAN+rVV10, r²SCAN, PBEsol and the LDA, with Bader's charges by critic2, 2 runs (5 atoms): 175 to 186 s each on 8 vCPUs (AMD EPYC).", "a crystal's one-shot HSE06 single point in VASP, after one in r²SCAN+rVV10, 2 runs (5 atoms): 112 to 155 s each on 8 vCPUs (AMD EPYC, Intel Xeon).", "a film's HSE06 single point in VASP, after one in r²SCAN+rVV10 (40 atoms): 8,019 s on 32 vCPUs (AMD EPYC).", "a crystal's HSE06 single point in VASP, after one in r²SCAN+rVV10 (5 atoms): 848 s on 16 vCPUs (AMD EPYC).", "a molecule's r²SCAN+rVV10 relaxation in VASP, and its single points in the other functionals (3 atoms): 457 s on 16 vCPUs (AMD EPYC)."]}